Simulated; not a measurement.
{"formula": "CaNiRuAs2", "space_group": "I-4m2", "property": "magnetic ground state among collinear orders", "method": {"name": "r²SCAN", "program": "dft", "known_error": "On metals of V to Ni other than oxides and halides in our tests, it told rightly whether a magnet has a net moment or is an antiferromagnet in 82 of 96, made strong magnets' net moments 14% too large on average, and gave moments to 13 of 22 that have no magnetic order. Its competing phases and elements may have used any of our builds. Put on one zero, their energies agreed within 0.13 meV per atom in nine of ten, but about one magnetic run in fifty ended in another state."}, "notes": ["The moments are spins alone, and a site's is that within a sphere whose radius is about 0.4 of its atom's shortest bond.", "The polarisation is averaged over about 0.1 eV.", "Moments that are too large can reverse the polarisation's sign, as they do in iron.", "In our tests r²SCAN made most magnetic metals' net moments too large, a few by over half. A weak moment can be several times too large, and even a large one may not be real."], "caution": "Some of these results are doubtful; see the notes after them.", "values": {"magnetic_order": "ferromagnetic", "kind_of_order_is_decided_in_this_method": false, "net_moment_μB_per_formula_unit": 0.38, "magnetisation_T": 0.049, "site_moments_μB": {"Ni": 0.21, "Ru": 0.14}, "spin_polarisation_at_fermi_level_percent": 35, "list_of_orders": [{"order": "parallel spins", "energy_meV_per_magnetic_atom": 0}, {"order": "spins opposed in all of the Ni–Ni pairs at 6.43 Å", "energy_meV_per_magnetic_atom": 0.2}, {"order": "no moments", "energy_meV_per_magnetic_atom": 2.4}]}, "structure": {"cell": {"a": 3.924, "c": 11.61}, "sites": [["Ca", "2a", 0, 0, 0], ["Ni", "2c", 0, 0.5, 0.25], ["Ru", "2d", 0, 0.5, 0.75], ["As", "4e", 0, 0, 0.3675]], "relaxed_in": "r²SCAN", "starting_structure": "a calculated one from the Alexandria database"}, "ground_state": {"method": "r²SCAN", "program": "dft", "energy_above_hull_meV_per_atom": 70}, "notes_on_the_results": {"notes": ["By their coarse meshes of k-points, the list's energies can be several meV off.", "The magnetic order is undecided, since the lowest states are too close to rank with confidence. One of them has opposed spins and no net moment, and the values are for another. DFT often gives a metal weak moments that the real one lacks, so this one's may not be real.", "No state is clearly lower than this one, of those found from five collinear starts. The list's distances and energies, per Ni or Ru atom, are from rougher runs with fewer k-points, on the structure relaxed from parallel spins. With the full k-points, and relaxed only where that promised a gain, the best other state lies within 0.1 meV per Ni or Ru atom of it. One rougher run, whose opposed spins are slight within the atomic spheres, ended 1.8 meV per Ni or Ru atom above parallel spins, and isn't counted among the other states."]}}